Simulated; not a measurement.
{"formula": "CsVMo2O8", "space_group": "P-3m1", "property": "relaxed structure and formation energy", "method": {"name": "r²SCAN+U (U = 1 eV on V and 2.7 eV on Mo)", "program": "dft", "known_error": "On oxides and halides with a U in our tests, it missed measured formation enthalpies by 0.03 eV per atom and volumes by 1% on average. Its competing phases and elements may have used any of our builds. Put on one zero, their energies agreed within 0.13 meV per atom in nine of ten, but about one magnetic run in fifty ended in another state."}, "notes": ["A learned potential took the relaxation's first steps, and DFT finished it. No distortion of lower symmetry was looked for, except any that an order of spins or orbitals brings, so the crystal may be unstable against one.", "The energies of the metals with a U, and of O₂, F₂ and Cl₂, each have a shift that is fitted to measured formation enthalpies.", "A label such as O1 counts that element's sites, in the structure's order.", "The formation energy is relative to bcc Cs, V's fitted energy, Mo's fitted energy and O₂'s fitted energy.", "Our list of phases has no other structure of this formula, so none was compared.", "Its gap is called direct or indirect in the zone of the magnetic cell, which is twice as large as the crystal's primitive cell and folds its bands.", "In our tests on oxides, the gap in r²SCAN with a U missed measured ones by 0.5 eV on average, and was about as often too wide as too narrow.", "r²SCAN+U can choose the wrong magnetic order, or give one to a crystal that really has none."], "caution": "Some of these results are doubtful; see the notes after them.", "values": {"formation_energy_eV_per_atom": -2.184, "energy_above_hull_meV_per_atom": 5, "band_gap_eV": 1.36, "gap_is_direct": true, "least_direct_gap_eV": 1.36, "density_g_per_cm3": 3.68, "volume_Å3_per_atom": 18.96, "magnetic_order": "antiferromagnetic", "kind_of_order_is_decided_in_this_method": true, "net_moment_μB_per_formula_unit": 0.0, "dimensions_of_bonding": 3, "is_polar": false, "nearest_neighbours_Å": {"Mo–O": 1.72, "V–O": 1.98, "Cs–O": 3.28}, "neighbours": {"Cs": "12 O (6 at 3.28 and 6 at 3.35 Å)", "V": "6 O at 1.98 Å [VO₆ octahedron]", "Mo": "4 O (1 at 1.72 and 3 at 1.78 Å) [MoO₄ tetrahedron]", "O1": "1 Mo at 1.72 Å and 3 Cs at 3.35 Å", "O2": "1 Mo at 1.78 Å, 1 V at 1.98 Å (Mo–O–V 162°) and 1 Cs at 3.28 Å"}, "shortest_distances_of_other_pairs_Å": {"V–Mo": 3.72}, "lowest_mixture_of_other_formulas": [{"formula": "CsMo3O9", "space_group": "P2_1", "share_of_atoms": 0.542, "formation_energy_eV_per_atom": -2.047, "structure_is_from": "our own calculations"}, {"formula": "CsV2O5", "space_group": "P2_1/c", "share_of_atoms": 0.333, "formation_energy_eV_per_atom": -2.47, "structure_is_from": "the Materials Project"}, {"formula": "MoO2", "space_group": "P4_2/mnm", "share_of_atoms": 0.125, "formation_energy_eV_per_atom": -2.052, "structure_is_from": "the Materials Project"}], "energy_above_that_mixture_meV_per_atom": 5}, "measured": ["Measured at an unlisted temperature: a = 5.662 Å and c = 7.976 Å (Lii et al., Journal of Solid State Chemistry 80, 144, 1989; COD 1530286). The relaxed volume is 2.8% larger. In the measured cell, the relaxed fractional coordinates put every atom within 0.02 Å of its measured place.", "Measured: volume 18.45 Å³/atom (diffraction)."], "structure": {"cell": {"a": 5.716, "c": 8.041}, "sites": [["Cs", "1a", 0, 0, 0], ["V", "1b", 0, 0, 0.5], ["Mo", "2d", "1/3", "2/3", 0.2863], ["O", "2d", "1/3", "2/3", 0.072], ["O", "6i", 0.1625, 0.8375, 0.3554]], "relaxed_in": "r²SCAN+U (U = 1 eV on V and 2.7 eV on Mo)", "before_relaxation": {"source": "a measured one from the Crystallography Open Database", "space_group": "P-3m1", "cell": {"a": 5.662, "c": 7.976}, "sites": [["Cs", "1a", 0, 0, 0], ["V", "1b", 0, 0, 0.5], ["Mo", "2d", "1/3", "2/3", 0.2873], ["O", "2d", "1/3", "2/3", 0.0735], ["O", "6i", 0.1627, 0.8373, 0.3555]]}}, "notes_on_the_results": {"notes": ["The hull is built from a list of measured and predicted phases of these elements, in the same method. Most of those were relaxed by a learned potential and then loosely by DFT, which in a few left the potential's cell as it was. Where a further search of such a phase's structure and magnetic order ended lower and lowers the hull, that result counts.", "Through its 6 O, V shares corners with 6 Mo. Through its 4 O, Mo shares corners with 3 V. That count leaves out Cs.", "The relaxed crystal is itself among the listed phases, and the Materials Project or the COD lists a sample in its space group.", "Occupations of the d shells' natural orbitals, out of 1 for each spin, with U = 2.7 eV on Mo and 1 eV on V: V, majority 0.95 × 2, 0.23 × 2, 0.14 and minority 0.21 × 2, 0.10, 0.08 × 2; Mo, majority 0.42, 0.41, 0.40, 0.39, 0.38 and minority 0.41, 0.40 × 2, 0.39, 0.37.", "The electrons with a U may settle in several states, and this is the lowest that a search found in this cell."]}, "run_times": {"relaxation_and_ground_state": ["r²SCAN+U single point (12 atoms, 48 k-points, spin-polarised): 14 s on 4 vCPUs (Intel Xeon).", "r²SCAN+U search for the lowest filling of the orbitals, 2 runs (spin-polarised, light settings): 13 s (24 atoms, 9 k-points) and 2.8 min (12 atoms, 18 k-points) on 4 vCPUs (AMD EPYC).", "r²SCAN+U single point, 12 runs: from 8 s (12 atoms, 48 k-points, light settings) to 47 s (12 atoms, 50 k-points, spin-polarised, light settings) on 4 vCPUs, summing to 5.0 min.", "r²SCAN+U single point, 6 runs (spin-polarised): from 10 s (24 atoms, 25 k-points, light settings) to 48 s (48 atoms, 48 k-points) on 16 vCPUs (AMD EPYC), summing to 2.5 min.", "r²SCAN+U relaxation, 9 runs (spin-polarised): from 25 s (12 atoms, 48 k-points, 8 steps) to 3.6 min (48 atoms, 48 k-points, 5 steps) on 16 vCPUs (AMD EPYC), summing to 12 min.", "r²SCAN+U single point with band energies, 3 runs (24 atoms, 96 k-points, spin-polarised): from 16 s (bands at 38 k-points) to 38 s (bands at 75 k-points) on 16 vCPUs (AMD EPYC), summing to 76 s.", "Together these used 4.7 vCPU-hours."]}}